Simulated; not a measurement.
{"formula": "Sr6CaZr(BO3)6", "space_group": "R-3", "property": "point defect", "of": {"defect": "Li on Ca's site"}, "method": {"name": "DD-RSH-CAM supercell at one k-point, with the atoms held where r²SCAN left them after a search in PBEsol, and corrected for its size", "program": "VASP 6.6.1, with our DFT code for the band gap and the permittivities, and pydefect 0.10.1 for the correction", "known_error": "Four deep acceptors' levels were 0.4 to 1.2 eV deeper than measured."}, "notes": ["Charges from +3 to −1 were calculated, in a supercell of 128 atoms whose images lie 12.3 Å apart. There, at one mean-value k-point, away from Γ, VASP relaxed 18 defect structures with PBEsol, and then, with r²SCAN, the best at each charge that the defect held. A relaxation stops, often at its first step in the second functional, once it is predicted to gain under 4 meV more in the first or 8 meV in the second, and that gain is counted. One that runs out of steps may have up to 50 meV left. The size correction (after Kumagai and Oba) uses a static permittivity of 11.7 to 12.0 by axis.", "VASP then ran DD-RSH-CAM on four of the defect's structures and on the perfect cell, with the atoms held. Those are the states that were stable in r²SCAN or might become so, and the hybrid hasn't tested any other charge. The valence-band top is the perfect cell's highest level, moved by r²SCAN's step from its k-point to the true top, and the gap of 8.3 eV is DD-RSH-CAM's by our DFT code. DD-RSH-CAM's share of exact exchange falls from 100% at short range to 33% at long range, which is the inverse of the crystal's electronic permittivity, and is half way between at 0.3 Å. Where a band edge is made of d levels whose shell isn't full, DD-RSH-CAM's gap can be far too wide: by 1 to 3 eV in the monoxides from MnO to NiO (Liu et al., 2020, J. Phys.: Condens. Matter 32, 015502). In our tests it is 0.7 eV too wide in TiO₂, whose shell is empty, and in LiCoO₂, whose cobalt has no moment, it is 6.5 eV where HSE06 gives 4.2.", "This Li has no valence electron left to give once the defect's charge is −1, so at +1 the further holes are on the host's atoms. Only the nearest neighbours are listed, so longer bonds may be left out.", "The remaining notes are on the crystal's structure and ground state.", "The gap in r²SCAN is typically 20 to 30% too narrow, by our tests."], "caution": "Some of these results are doubtful; see the notes after them.", "values": {"host_band_gap_eV": 8.28, "stable_charges": [2, 1, -1], "transition_levels": [{"charges": "+2/+1", "above_valence_band_eV": 0.87, "below_conduction_band_eV": 7.41}, {"charges": "+1/-1", "above_valence_band_eV": 2.54, "below_conduction_band_eV": 5.74}]}, "structure": {"cell": {"a": 12.298, "c": 9.349}, "sites": [["Sr", "18f", 0.0365, 0.4664, 0.3133], ["Ca", "3a", 0, 0, 0], ["Zr", "3b", 0, 0, 0.5], ["B", "18f", 0.0598, 0.1968, 0.2371], ["O", "18f", 0.006, 0.264, 0.1906], ["O", "18f", 0.0353, 0.8673, 0.1531], ["O", "18f", 0.0449, 0.1601, 0.3819]], "relaxed_in": "r²SCAN", "starting_structure": "a calculated one from the Materials Cloud three-dimensional crystals database, as copied in the data set Massive Atomic Diversity"}, "ground_state": {"method": "r²SCAN", "program": "our DFT code", "energy_above_hull_meV_per_atom": 0, "magnetic_order": "none"}, "notes_on_the_results": {"notes": ["As the Fermi level rises through the gap, the defect's charge goes from +2 to +1, then −1. (+2/+1) lies 0.87 eV above the valence-band top and 7.41 eV below the conduction-band bottom. (+1/−1) lies 2.54 eV above the valence-band top and 5.74 eV below the conduction-band bottom. It takes more than one electron at once (negative U), and there the charge 0 lies 0.21 eV higher.", "Counting from the valence-band top, the study from r²SCAN's energies, in HSE06's gap of 6.1 eV, has (+1/−1) at 0.90 eV. That puts (+1/−1) 5.18 eV below HSE06's conduction-band bottom.", "At a charge of −1, it has 3 O at 2.12 to 2.15 Å, where Ca had 6 O at 2.37 Å (of which 3 O are now 2.67 to 2.71 Å away), and lies 0.4 Å off the site. At a charge of +1, it has 4 O at 2.02 to 2.20 Å, where Ca had 6 O at 2.37 Å (of which 2 O are now 2.69 to 3.01 Å away), and lies 0.7 Å off the site, and one B atom has moved 1.1 Å towards the defect's site, and two O have formed a bond of 1.55 Å. At a charge of +2, with one unpaired electron and 69% of the atoms' spin on one O, it has 4 O at 2.03 to 2.18 Å, where Ca had 6 O at 2.37 Å (of which 2 O are now 2.64 to 2.99 Å away), and lies 0.6 Å off the site, and one B atom has moved 1.1 Å towards the defect's site, and two O have formed a bond of 1.54 Å.", "At a charge of +2, DD-RSH-CAM leaves a force of 4.5 eV/Å, net of any in the perfect cell, on an atom, so that state might gain up to some tenths of an eV by relaxing.", "In the study in r²SCAN, the last hole at a charge of +2 is bound hardly more deeply, if at all, than one that traps itself in the perfect crystal, which gains 1.06 eV with its self-interaction avoided. So it may belong or pass to the host, and that charge may not be stable."]}, "run_times": {"this_property": ["Our DFT code, r²SCAN DFPT permittivity and Born charges with their ground state (32 atoms, 3×3×3 k-mesh, further k-points of its own for the field's response): 20 s on 16 vCPUs (AMD EPYC).", "Our DFT code, RPA@r²SCAN dielectric matrix at one q-point with its ground state (32 atoms, 1 k-point, 1,703 empty bands, 150 eV screening cutoff): 39 s on 16 vCPUs (AMD EPYC).", "Our DFT code, DD-RSH-CAM single point (32 atoms, 3×3×3 k-mesh): 48 s on 16 vCPUs (AMD EPYC).", "Our DFT code, DD-RSH-CAM's screened stand-in single point with band energies (32 atoms, 3×3×3 k-mesh, bands at 1 k-point): 2.9 min on 16 vCPUs (Intel Xeon).", "Our DFT code, r²SCAN single point (32 atoms, 3×3×3 k-mesh): 9 s on 4 vCPUs (Intel Xeon 6975P-C).", "Our DFT code, HSE06 single point with band energies (32 atoms, 3×3×3 k-mesh, bands at 1 k-point): 1.8 min on 16 vCPUs (AMD EPYC).", "Our DFT code, r²SCAN single point with band energies (32 atoms, 54 k-points, bands at 4 k-points): 10 s on 16 vCPUs (AMD EPYC).", "Our DFT code, r²SCAN DFPT Γ-point phonons, permittivity and Born charges with their ground state (32 atoms, 3×3×3 k-mesh, further k-points of its own for the field's response): 59 s on 16 vCPUs (AMD EPYC).", "pydefect, finite-size charge corrections, 20 runs: 2 to 3 s each on 4 vCPUs, summing to 50 s.", "Its runs, timed or not, include those on the perfect crystal, and the semilocal search for the defect's structures."]}}